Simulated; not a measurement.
{"formula": "Rb2Nb6VCl18", "space_group": "R-3", "property": "Bader charges", "method": {"name": "r²SCAN+U (U = 1 eV on V), with Bader's analysis of the density", "program": "our DFT code", "known_error": "In our tests on over 100 crystals, our DFT code's and VASP's mean charges of an element differed by 0.01 e in the median, and by about 0.3 e at most, in perchlorates, where our DFT code's match a calculation with all the electrons."}, "notes": ["Sites are numbered by element in the order of the structure's list, and are given only where an element's atoms differ by 0.05 e or more.", "A Bader charge is not an oxidation state: in a salt it's usually smaller, and in an alloy it also counts how the atoms share the space.", "Our own script averages the atoms' charges, and gives any maximum of the density on a bond between two like atoms of a non-metal or metalloid to those atoms.", "The remaining notes are on the crystal's structure and ground state.", "In our tests on five chlorides and bromides, the gap in r²SCAN with a U was up to 1.5 eV too narrow.", "r²SCAN+U can choose the wrong magnetic order, or give one to a crystal that really has none."], "caution": "The crystal's structure or ground state is in some doubt; see the notes after the results.", "structure": {"cell": {"a": 9.256, "c": 25.409}, "sites": [["Rb", "6c", 0, 0, 0.277], ["Nb", "18f", 0.045, 0.2009, 0.5469], ["V", "3a", 0, 0, 0], ["Cl", "18f", 0.0242, 0.2374, 0.9418], ["Cl", "18f", 0.0471, 0.2469, 0.1672], ["Cl", "18f", 0.0521, 0.2364, 0.3894]], "relaxed_in": "r²SCAN+U (U = 1 eV on V)", "starting_structure": "a calculated one from the Materials Cloud three-dimensional crystals database, as copied in the data set Massive Atomic Diversity"}, "values": {"mean_charges_e": {"Rb": 0.89, "Nb": 1.39, "V": 1.49, "Cl": -0.65}, "charges_of_unlike_sites_e": {"Cl1": -0.71, "Cl2": -0.6, "Cl3": -0.62}, "mean_basin_volumes_Å3": {"Rb": 27.3, "Nb": 13.8, "V": 12.3, "Cl": 26.6}}, "ground_state": {"method": "r²SCAN+U", "program": "our DFT code", "energy_above_hull_meV_per_atom": 0, "magnetic_order": "ferromagnetic", "kind_of_order_is_decided_in_this_method": false}, "notes_on_the_results": {"notes": ["The remaining notes are on the crystal's structure and ground state.", "The magnetic order is undecided, since the lowest states are too close to rank with confidence. The spins lie 9.3 Å or more apart and hardly couple, so they would be paramagnetic at all but the lowest temperatures."]}, "run_times": {"this_property": ["Our DFT code, r²SCAN+U single point with Bader charges (27 atoms, 4×4×4 k-mesh, spin-polarised): 54 s on 16 vCPUs (AMD EPYC)."]}}